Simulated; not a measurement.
{"formula": "Sc3MnGa3Ge2", "space_group": "P-62m", "property": "vacancy", "of": {"defect": "Mn vacancy", "charge": 0}, "method": {"name": "r²SCAN supercell, relaxed in a fixed cell", "program": "dft", "known_error": "In 25 pure metals the vacancy's energy was 0.3 eV from the measured one on average and up to 1.1 eV off; no alloy or metallic compound was checked, and of magnetic compounds only two oxides, whose O vacancies were 0.3 and 0.9 eV too high."}, "notes": ["It is in an antiferromagnetic supercell of 54 atoms that repeats every 10.4 Å.", "In the compound the chemical potential of Mn is at most its element's, and wherever it is lower, the vacancy costs less by as much.", "The remaining notes are on the crystal's structure and ground state.", "r²SCAN can give a metal moments that are too large, or that the real one lacks, and can choose the wrong order."], "values": {"formation_energy_with_its_atom_put_in_its_element_eV": 0.71, "the_same_with_no_atom_moved_eV": 0.99, "element_as": "antiferromagnetic δ-Mn (space group Im-3m, lower in r²SCAN than its usual form)", "change_of_net_moment_muB": 3.6}, "structure": {"cell": {"a": 6.74, "c": 3.964}, "sites": [["Sc", "3f", 0.4152, 0, 0], ["Mn", "1a", 0, 0, 0], ["Ga", "3g", 0.7586, 0, 0.5], ["Ge", "2d", "1/3", "2/3", 0.5]], "relaxed_in": "r²SCAN", "starting_structure": "a calculated one from the Alexandria database"}, "ground_state": {"method": "r²SCAN", "program": "dft", "energy_above_hull_meV_per_atom": 25, "magnetic_order": "antiferromagnetic"}, "notes_on_the_results": {"notes": ["Relaxing moves the nearest atoms: 6 Ga by 0.05 Å inwards on average; 3 Sc by 0.21 Å inwards on average.", "A learned potential (PET-OMat) gave DFT its first guess, and found no other low minimum by pushing the atoms around this vacancy."]}, "run_times": {"this_property": ["The learned potential PET-OMat, relaxations of a supercell with a vacancy (53 atoms, 1 defect position): 31 s on 16 vCPUs (Intel Xeon).", "r²SCAN relaxation in a fixed cell, 2 runs (3×3×3 k-mesh, spin-polarised): 14 min (53 atoms, 6 steps) and 16 min (54 atoms, 4 steps) on 16 vCPUs.", "r²SCAN single point, 3 runs (spin-polarised): from 4.0 min (53 atoms, 3×3×3 k-mesh) to 24 min (53 atoms, 175 k-points) on 16 vCPUs (AMD EPYC), summing to 37 min.", "r²SCAN single point (18 atoms, 81 k-points, spin-polarised): 59 s on 4 vCPUs (Intel Xeon).", "Together these used 18 vCPU-hours.", "Its runs, timed or not, include those on the perfect crystal, but not any shared ones behind its element's energy."]}}